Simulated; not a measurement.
{"formula": "Zr4Ti3Co2", "space_group": "C2/m", "property": "magnetic ground state among collinear orders", "method": {"name": "r²SCAN", "program": "dft", "known_error": "On metals of V to Ni other than oxides and halides in our tests, it told rightly whether a magnet has a net moment or is an antiferromagnet in 82 of 96, made strong magnets' net moments 14% too large on average, and gave moments to 13 of 22 that have no magnetic order. Its competing phases and elements may have used any of our builds. Put on one zero, their energies agreed within 0.13 meV per atom in nine of ten, but about one magnetic run in fifty ended in another state."}, "notes": ["r²SCAN puts the magnetic metals Cr, Fe and Co too low in energy beside many of their compounds, so one that has been made can seem unstable, most of all where that element is among its competing phases."], "values": {"magnetic_order": "none", "kind_of_order_is_decided_in_this_method": true, "net_moment_μB_per_formula_unit": 0.0}, "structure": {"cell": {"a": 15.821, "b": 3.093, "c": 7.658, "beta": 116.64}, "sites": [["Zr", "4i", 0.2379, 0, 0.1792], ["Zr", "4i", 0.3912, 0, 0.6242], ["Ti", "2a", 0, 0, 0], ["Ti", "4i", 0.074, 0, 0.695], ["Co", "4i", 0.3932, 0, 0.0472]], "relaxed_in": "r²SCAN", "starting_structure": "a calculated one from the Alexandria database"}, "ground_state": {"method": "r²SCAN", "program": "dft", "energy_above_hull_meV_per_atom": 101}, "notes_on_the_results": {"notes": ["No lower state came from starting with parallel or opposed spins."]}}